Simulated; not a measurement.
{"material": "amorphous C₃₇Si₃₂N₃₁ at 2.604 g/cm³", "family": "covalent amorphous films", "design": {"base": "Si", "second": "C", "second_percent": 37, "third": "N", "third_percent": 31, "fourth": null, "fourth_percent": 0, "packing": 86}, "nominal_atomic_percent": {"C": 37.0, "N": 31.0, "Si": 32.0}, "method": "One cell of this glass, which learned potentials quenched from the melt and DFT then relaxed. One cell's values scatter about the glass's. Springs hindered gas molecules from forming while it was hot, and where there is Si they also hinder any O from bonding to C or H. The density is an input. So fast a quench leaves far more dangling bonds than a real film has, and the composition may really crystallise or unmix. VASP then calculated the cells in r²SCAN+rVV10 at one k-point, without spin. A cell counts as relaxed if no force is over 0.15 eV/Å. A learned potential proposes how the ions follow a strain or a field, and directions in which it slides are pinned. That can leave one cell's modulus a fifth too high. The moduli are Voigt's averages, an upper bound. Neighbours are counted within 0.4 Å of the sum of their covalent radii but not across four-membered rings, and their means are over the atoms other than hydrogen. The mean bond length averages each kind of bond's median, and leaves out bonds to hydrogen. The formation energy is from the elements' crystals and molecules, whose runs had their own cutoff and k-meshes, with no correction. The electrons' responses are plain r²SCAN's. The spectrum is of independent electrons on a finer mesh, with the empty bands raised by HSE06's shift. The index is at 633 nm, from ε∞ in a finite field, with that spectrum's dispersion. A defect's absorption can pull a cell's index below √ε∞.", "check_against_measurements": {"summary": "Against measurements on deposited films, at their measured densities, this method's mean error, and its root-mean-square error in a change, were: Young's modulus 15% high and 31% (9 cases, and 4 with no value); index 31% high and 76% (10 cases, and 7 with no value); dielectric constant κ 4% low and 23% (13 cases, and 1 with no value). Over amorphous materials of all sorts, they were 1% high and 2% for 50 bond lengths, and 1% high and 13% for 53 coordination numbers. The index did no better than predicting no change. No formation energy or thermal conductivity was compared.", "properties": {"Young's modulus": {"bar": "missed, with an error in a change of 31%, against a bar of 22% and 143% for predicting no change", "least_change_taken_as_resolved": "37%"}, "dielectric constant κ": {"bar": "missed, with an error in a change of 23%, against a bar of 15% and 40% for predicting no change", "least_change_taken_as_resolved": "27%"}, "mean bond length": {"bar": "missed, with an error in a change of 2.7% among films, against a bar of 2% and 22% for predicting no change", "least_change_taken_as_resolved": "4%"}, "mean coordination number": {"bar": "missed, with an error in a change of 13% (15% among films), against a bar of 10% and 69% for predicting no change", "least_change_taken_as_resolved": "17%"}}, "failed": {"refractive index": "an error in a change of 76%, against a bar of 3.5% and 18% for predicting no change"}}, "atoms_in_the_cell": {"C": 36, "N": 30, "Si": 31}, "density_g_per_cm3": 2.604, "youngs_modulus_gpa": 211.853, "mean_coordination": 3.32, "mean_bond_length_angstrom": 1.712, "formation_energy_ev_per_atom": -0.241, "pressure_gpa": -2.501, "bulk_modulus_gpa": 137.825, "shear_modulus_gpa": 85.162, "failures": [], "structure_from_the_learned_potential": {"cubic_cell_side_angstrom": 10.319, "positions_angstrom": {"C": [[8.009, 2.457, 8.89], [5.051, 4.895, 7.625], [1.755, 4.188, 4.091], [3.62, 5.65, 5.484], [4.698, 8.12, 2.697], [3.826, 5.318, 4.158], [5.601, 5.101, 2.547], [3.77, 7.777, 1.737], [5.168, 7.435, 5.128], [4.259, 1.923, 9.385], [4.994, 3.951, 2.095], [8.118, 5.051, 4.232], [3.833, 3.466, 2.705], [1.195, 8.156, 6.804], [10.052, 9.345, 5.096], [5.185, 3.487, 0.728], [4.577, 6.494, 6.036], [0.733, 8.474, 3.154], [5.07, 7.194, 3.773], [9.371, 5.019, 4.817], [5.276, 4.087, 8.81], [2.813, 7.533, 0.865], [0.576, 8.29, 5.481], [6.855, 5.626, 2.05], [4.917, 5.818, 3.477], [9.349, 10.194, 4.46], [7.477, 0.931, 6.996], [7.915, 5.757, 2.907], [4.95, 6.247, 7.432], [0.87, 7.531, 4.314], [5.582, 4.446, 10.113], [4.492, 2.286, 0.396], [4.815, 2.788, 8.45], [1.616, 9.477, 2.86], [3.124, 4.257, 3.603], [7.812, 2.212, 7.527]], "N": [[7.208, 10.051, 9.71], [0.093, 2.384, 5.941], [9.782, 8.373, 2.548], [9.916, 2.427, 3.202], [8.102, 5.471, 9.539], [0.299, 6.881, 9.624], [2.913, 2.996, 6.382], [2.172, 0.085, 10.314], [7.951, 3.438, 6.706], [6.013, 7.544, 9.954], [9.772, 0.474, 1.422], [6.114, 10.095, 4.635], [8.311, 7.535, 0.676], [8.897, 8.355, 8.326], [3.606, 9.559, 5.542], [3.596, 8.695, 8.439], [7.53, 1.948, 1.397], [0.347, 5.972, 2.029], [1.997, 1.288, 4.488], [2.186, 0.58, 7.396], [10.104, 4.335, 8.097], [1.625, 2.611, 9.136], [5.634, 2.737, 5.472], [9.849, 3.332, 0.544], [7.726, 2.112, 4.42], [1.802, 2.015, 1.76], [7.095, 9.479, 2.098], [6.061, 8.896, 7.354], [4.165, 0.502, 2.854], [1.839, 4.775, 10.223]], "Si": [[1.316, 6.265, 0.593], [5.159, 7.839, 8.437], [4.584, 3.262, 6.711], [3.623, 1.841, 1.929], [0.438, 8.227, 8.436], [2.925, 10.213, 4.013], [1.767, 1.739, 6.152], [0.593, 5.67, 3.803], [1.227, 3.215, 0.372], [2.554, 1.206, 8.982], [8.917, 6.999, 9.469], [8.941, 3.936, 9.384], [2.653, 9.243, 6.985], [8.823, 9.798, 2.521], [6.633, 1.226, 5.393], [5.601, 9.79, 2.978], [7.061, 8.714, 0.49], [9.606, 3.889, 6.489], [9.169, 6.869, 2.04], [1.248, 2.512, 3.474], [7.518, 9.65, 7.998], [6.694, 5.916, 0.175], [7.16, 3.583, 5.139], [5.322, 9.094, 5.772], [7.491, 1.361, 10.177], [9.154, 2.171, 1.641], [2.425, 8.786, 9.725], [2.287, 4.577, 6.156], [1.181, 0.29, 1.43], [1.476, 4.293, 8.484], [9.347, 1.73, 4.652]]}}, "structure_relaxed_by_dft": {"cubic_cell_side_angstrom": 10.319, "positions_angstrom": {"C": [[8.039, 2.436, 8.898], [5.086, 4.856, 7.614], [1.759, 4.223, 4.132], [3.596, 5.722, 5.487], [4.69, 8.121, 2.717], [3.868, 5.333, 4.162], [5.636, 5.062, 2.535], [3.77, 7.789, 1.746], [5.219, 7.411, 5.125], [4.29, 1.882, 9.367], [5.009, 3.931, 2.085], [8.124, 5.066, 4.251], [3.81, 3.492, 2.686], [1.14, 8.163, 6.8], [9.95, 9.322, 5.126], [5.209, 3.456, 0.723], [4.597, 6.492, 6.04], [0.728, 8.498, 3.145], [5.147, 7.171, 3.765], [9.379, 5.056, 4.845], [5.313, 4.038, 8.791], [2.833, 7.552, 0.837], [0.531, 8.294, 5.497], [6.864, 5.608, 2.039], [4.977, 5.797, 3.49], [9.31, 10.198, 4.452], [7.471, 0.925, 7.003], [7.918, 5.758, 2.916], [4.986, 6.213, 7.43], [0.865, 7.576, 4.319], [5.61, 4.409, 10.098], [4.507, 2.26, 0.383], [4.853, 2.74, 8.424], [1.63, 9.475, 2.855], [3.141, 4.29, 3.604], [7.805, 2.202, 7.537]], "N": [[7.163, 10.05, 9.72], [0.09, 2.396, 5.955], [9.776, 8.386, 2.534], [9.925, 2.474, 3.212], [8.101, 5.476, 9.531], [0.282, 6.929, 9.654], [2.922, 2.991, 6.379], [2.176, 0.077, 10.31], [7.932, 3.435, 6.712], [5.995, 7.532, 9.953], [9.773, 0.494, 1.461], [6.098, 10.086, 4.639], [8.288, 7.539, 0.691], [8.897, 8.388, 8.363], [3.595, 9.542, 5.524], [3.608, 8.688, 8.397], [7.54, 1.956, 1.398], [0.338, 5.975, 2.045], [1.968, 1.282, 4.486], [2.166, 0.571, 7.394], [10.104, 4.344, 8.1], [1.659, 2.63, 9.151], [5.638, 2.733, 5.43], [9.86, 3.338, 0.542], [7.739, 2.097, 4.422], [1.794, 2.038, 1.757], [7.07, 9.473, 2.111], [6.071, 8.862, 7.345], [4.15, 0.521, 2.851], [1.812, 4.819, 10.213]], "Si": [[1.303, 6.311, 0.611], [5.156, 7.811, 8.422], [4.601, 3.216, 6.687], [3.614, 1.857, 1.918], [0.424, 8.244, 8.449], [2.926, 10.214, 4.01], [1.759, 1.746, 6.157], [0.601, 5.692, 3.814], [1.238, 3.241, 0.383], [2.564, 1.203, 8.972], [8.904, 7.013, 9.488], [8.941, 3.937, 9.389], [2.638, 9.234, 6.962], [8.798, 9.801, 2.518], [6.633, 1.212, 5.385], [5.569, 9.789, 2.99], [7.027, 8.707, 0.495], [9.579, 3.89, 6.508], [9.153, 6.876, 2.053], [1.262, 2.541, 3.484], [7.507, 9.647, 8.008], [6.677, 5.909, 0.163], [7.162, 3.572, 5.125], [5.313, 9.076, 5.774], [7.48, 1.357, 10.181], [9.162, 2.195, 1.66], [2.433, 8.763, 9.685], [2.312, 4.577, 6.126], [1.185, 0.3, 1.419], [1.466, 4.294, 8.487], [9.364, 1.74, 4.652]]}}, "run_times": ["melt and quenches on learned NEPs in LAMMPS, and an anneal on PET-MAD-S 1.6, 6 runs (97 to 103 atoms): 3,397 to 5,916 s each on 4 vCPUs (AMD EPYC).", "r²SCAN+rVV10 relaxation in VASP, 6 runs (97 to 103 atoms): 253 to 1,750 s each on 16 vCPUs (AMD EPYC, Intel Xeon).", "r²SCAN response to a field in VASP, with no result, 3 runs: 46 to 92 s each on 16 vCPUs (AMD EPYC, Intel Xeon).", "r²SCAN+rVV10 elastic constants in VASP, 6 runs (97 to 103 atoms): 630 to 2,008 s each on 16 vCPUs (AMD EPYC, Intel Xeon).", "HSE06 levels in VASP, 4 runs (97 to 103 atoms): 79 to 771 s each on 16 vCPUs (AMD EPYC, Intel Xeon).", "r²SCAN optical spectrum in VASP, 4 runs (97 to 103 atoms): 459 to 1,199 s each on 16 vCPUs (AMD EPYC).", "r²SCAN response to a field in VASP (103 atoms): 1,562 s on 16 vCPUs (Intel Xeon).", "a step, with no result: 12,574 s on 16 vCPUs (AMD EPYC).", "r²SCAN+rVV10 force constants in VASP (103 atoms): 668 s on 16 vCPUs (AMD EPYC)."]}